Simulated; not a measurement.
{"formula": "Pt5TlAs", "space_group": "P4/mmm", "property": "Seebeck coefficient against doping and temperature", "of": {"carriers": "holes"}, "method": {"name": "Boltzmann equation at a constant relaxation time, on r²SCAN's bands with spin–orbit coupling", "program": "The DFT code and BoltzTraP2 26.3.1", "known_error": "In our tests on six undoped semimetals at 300 K, it had the wrong sign in four, and missed the measured coefficients by 9 to 177 μV/K. In later tests with the DFT code on ScAs and WSi₂, whose bands overlap by over 1 eV, it had the right signs, and missed their small coefficients by up to 7 μV/K. Our only test on a doped crystal whose bands overlap by over 0.1 eV in r²SCAN was Cu₃SbSe₄, which is really a semiconductor, and there it missed measured coefficients by up to 340 μV/K."}, "notes": ["Each mass is that of one parabolic band with as many holes and the same conductivity or Seebeck coefficient. Those are of the holes alone, and count the undoped crystal's own among them.", "The values without an axis are for grains of all orientations side by side.", "While one sign of carrier conducts, the coefficient depends on how the relaxation time changes with energy, and not on its length. The second set of values has scattering in proportion to the density of states, which in doped crystals missed measurements by more, nearly always falling short, and sometimes had the wrong sign. Among undoped semimetals it had the measured sign in CoSi, NbP, NbAs, TaAs and ScAs, but on r²SCAN's bands not in Fe₂VAl.", "Doping only moves the Fermi level in the static crystal's bands, which is crude at 10²¹ per cm³. Phonon drag and polarons are left out, and whether the crystal can be so doped or so heated isn't calculated."], "caution": "Some of these results are doubtful; see the notes after them.", "values": {"net_doping_per_cm3": [1e+18, 1e+19, 1e+20, 1e+21], "seebeck_coefficient_microvolt_per_K": {"300 K": [-2, -2, -2, 4], "600 K": [-4, -4, -3, 6], "900 K": [-8, -8, -7, 4]}, "seebeck_coefficient_with_scattering_by_density_of_states_microvolt_per_K": {"300 K": [0, 0, -1, -3], "600 K": [5, 5, 4, -4], "900 K": [6, 6, 5, -5]}, "seebeck_coefficient_by_axis_microvolt_per_K": {"a": {"300 K": [1, 1, 2, 9], "600 K": [2, 2, 4, 15], "900 K": [0, 0, 2, 17]}, "c": {"300 K": [-7, -7, -7, -4], "600 K": [-13, -13, -12, -9], "900 K": [-19, -19, -19, -14]}}, "conductivity_over_relaxation_time_1e18_per_ohm_m_s": {"300 K": [160, 160, 160, 160], "600 K": [160, 160, 160, 160], "900 K": [170, 170, 170, 170]}, "conductivity_over_relaxation_time_by_axis_1e18_per_ohm_m_s": {"a": {"300 K": [130, 130, 130, 140], "600 K": [140, 140, 140, 150], "900 K": [140, 140, 140, 150]}, "c": {"300 K": [210, 210, 210, 190], "600 K": [210, 210, 210, 200], "900 K": [210, 210, 210, 200]}}, "undoped_seebeck_coefficient_microvolt_per_K": {"300 K": -2, "600 K": -4, "900 K": -8}, "undoped_seebeck_coefficient_with_scattering_by_density_of_states_microvolt_per_K": {"300 K": 0, "600 K": 5, "900 K": 6}, "undoped_seebeck_coefficient_by_axis_microvolt_per_K": {"a": {"300 K": 1, "600 K": 2, "900 K": 0}, "c": {"300 K": -7, "600 K": -13, "900 K": -19}}, "undoped_conductivity_over_relaxation_time_1e18_per_ohm_m_s": {"300 K": 160, "600 K": 160, "900 K": 170}, "undoped_conductivity_over_relaxation_time_by_axis_1e18_per_ohm_m_s": {"a": {"300 K": 130, "600 K": 140, "900 K": 140}, "c": {"300 K": 210, "600 K": 210, "900 K": 210}}, "undoped_carriers_of_each_sign_per_cm3": {"300 K": 1.2e+21, "600 K": 1.3e+21, "900 K": 1.4e+21}, "fermi_level_below_the_valence_band_top_eV": {"300 K": [0.6, 0.6, 0.61, 0.71], "600 K": [0.6, 0.6, 0.61, 0.71], "900 K": [0.6, 0.61, 0.61, 0.7]}, "conductivity_mass_in_electron_masses": {"300 K": [0.35, 0.36, 0.36, 0.42], "600 K": [0.37, 0.37, 0.38, 0.43], "900 K": [0.4, 0.4, 0.4, 0.45]}, "seebeck_mass_in_electron_masses": {"300 K": [0.42, 0.42, 0.43, 0.67], "600 K": [0.5, 0.5, 0.51, 0.66], "900 K": [0.56, 0.56, 0.57, 0.67]}, "highest_power_factor_over_relaxation_time_1e10_W_per_m_K2_s": {"300 K": 0.24, "600 K": 0.52, "900 K": 0.31}, "doping_at_that_power_factor_per_cm3": {"300 K": 1e+21, "600 K": 1e+21, "900 K": 1e+21}, "seebeck_coefficient_at_that_power_factor_microvolt_per_K": {"300 K": 4, "600 K": 6, "900 K": 4}, "overlap_of_these_bands_eV": 1.11}, "structure": {"cell": {"a": 4.035, "c": 7.202}, "sites": [["Pt", "1a", 0, 0, 0], ["Pt", "4i", 0, 0.5, 0.2912], ["Tl", "1c", 0.5, 0.5, 0], ["As", "1b", 0, 0, 0.5]], "relaxed_in": "r²SCAN", "starting_structure": "a calculated one from the Materials Project"}, "ground_state": {"method": "r²SCAN", "program": "dft", "energy_above_hull_meV_per_atom": 35, "magnetic_order": "none"}, "notes_on_the_results": {"notes": ["The undoped crystal's own electrons and holes change the coefficient by 10 μV/K or more up to 10²⁰ per cm³ at 300 K, up to 10²¹ at 600 K and up to 10²¹ at 900 K, and the second set's often at heavier doping and lower temperature too. Those values, of which some even have their sign reversed, hang on the overlap, and on giving electrons and holes the same relaxation time. r²SCAN can close a real gap. HSE06 gives these bands no gap.", "The bands have an overlap of 1.11 eV, against an overlap of 1.09 eV without spin–orbit coupling. A narrow gap or an overlap can change much with the method, and these results with it.", "Within 0.3 eV of their top, the valence bands have maxima at a point near k = (0, 0, 0.3) (2 valleys). Here k is in the reciprocal axes of the conventional cell. Valleys with a barrier of under 15 meV between them count as one.", "BoltzTraP2 interpolated the bands from 824 k-points that symmetry leaves distinct, and misses further points in and around the overlap by about 3 meV.", "If the real crystal has a gap, even HSE06 may leave it too narrow or closed, since the structure was relaxed without one, which can move the bonds that set it.", "The undoped values hang on the overlap, and the coefficient above all on the assumption that electrons and holes have the same relaxation time. At 600 and 900 K the two sets disagree even in its sign, so the bands alone don't settle it.", "The highest power factor is sought among the dopings of 10¹⁷ to 10²¹ per cm³ that give the coefficient the carriers' own sign, and leave the Fermi level within 0.5 eV of the overlap. At 300, 600 and 900 K it is still rising at one of those limits. At 300, 600 and 900 K its coefficient is under 100 μV/K in size, so the carriers' own conduction of heat would leave a poor thermoelectric."]}, "run_times": {"this_property": ["r²SCAN+SOC single point with band energies, 4 runs (7 atoms, 400 k-points): from 24 s (bands at 271 k-points) to 29 s (bands at 259 k-points) on 16 vCPUs, summing to 1.8 min.", "BoltzTraP2, band interpolation and Boltzmann transport (7 atoms, 12 bands, 824 irreducible k-points): 44 s on 4 vCPUs (AMD EPYC).", "BoltzTraP2, band interpolation and search for valleys (7 atoms, 12 bands, 824 irreducible k-points): 35 s on 4 vCPUs (AMD EPYC).", "Together these used 34 vCPU-minutes."]}}